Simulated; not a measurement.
{"formula": "Rb2CdNp3O12", "space_group": "P-1", "property": "magnetic ordering temperature, exchange couplings and magnons", "method": {"name": "r²SCAN+U (U = 1 eV on Np) fit to collinear orders' energies, with a classical Monte Carlo", "program": "The DFT code and UppASD 6.0.2", "known_error": "Our tests had too few crystals with such spins to give its error."}, "notes": ["These values belong to the calculated collinear order, which may well not be the real one, and another order would have others.", "The couplings are from the energies of collinear orders, with the relaxed crystal held. 14 runs were made, in cells of up to 36 atoms. The k-meshes have 18 points.", "The Curie–Weiss temperature is much rougher than an ordering temperature, and can have the wrong sign where couplings compete.", "With the same couplings, quantum spins S would have mean-field and Curie–Weiss temperatures (S + 1)/S times as large as these classical ones.", "With a U the couplings and magnons may still be too strong. Classical spins order too low, which can hide that in the temperature.", "An element's sites are numbered as they come in the structure.", "The remaining notes are on the crystal's structure and ground state.", "The ground state's moments on neptunium are the spins alone, without the orbital moments that spin–orbit coupling brings. The real moments on neptunium, and their order, may be quite different, or they may vanish.", "With spin–orbit coupling a gap in r²SCAN+U is usually too narrow, so it needn't be nearer the real one than the gap without.", "r²SCAN+U can choose the wrong magnetic order, or give one to a crystal that really has none.", "With a U, an order of the f orbitals can distort a crystal far more than it really does."], "caution": "Some of these results are doubtful; see the notes after them.", "structure": {"cell": {"a": 7.516, "b": 7.642, "c": 7.681, "alpha": 63.2, "beta": 63.54, "gamma": 63.62}, "sites": [["Rb", "2i", 0.4581, 0.3559, 0.3285], ["Cd", "1a", 0, 0, 0], ["Np", "1b", 0, 0, 0.5], ["Np", "1c", 0, 0.5, 0], ["Np", "1d", 0.5, 0, 0], ["O", "2i", 0.0696, 0.6748, 0.7079], ["O", "2i", 0.0768, 0.0688, 0.6542], ["O", "2i", 0.0862, 0.6545, 0.0617], ["O", "2i", 0.2929, 0.9249, 0.3336], ["O", "2i", 0.322, 0.303, 0.9294], ["O", "2i", 0.341, 0.9295, 0.9229]], "relaxed_in": "r²SCAN+U (U = 1 eV on Np)", "starting_structure": "a calculated one from the Alexandria database"}, "values": {"curie_temperature_K": null}, "ground_state": {"method": "r²SCAN+U", "program": "dft", "energy_above_hull_meV_per_atom": 71, "magnetic_order": "ferromagnetic", "kind_of_order_is_decided_in_this_method": false}, "notes_on_the_results": {"notes": ["Because of the f moments of Np, none of the figures below is given as a value.", "They are fitted to E = −Σ J e·e over pairs of unit vectors, so a positive J favours parallel spins. There are 6 couplings, out to 8.0 Å, which take in those of longer bonds. The fit misses the energies by 0.00 meV per spin, where those energies span 0.30 meV per spin. The spins are Np3 1.0 μB, by the orders' net moments. Spin–orbit coupling is left out, and the functional describes the f moments of Np badly, so what follows may be far from the truth.", "The chief couplings in meV, each with the first atom's number of such neighbours: Np3–Np3 0.00 (2 at 7.52 Å), 0.00 (2 at 7.64 Å), 0.00 (2 at 7.68 Å), +0.10 (2 at 8.00 Å), +0.05 (2 at 8.00 Å), 0.00 (2 at 8.03 Å).", "All of one atom's couplings add up to: Np3 +0.29 meV.", "In the model this order is stable against every small turn, so no spiral, canting or other order lies lower.", "In a classical Monte Carlo (UppASD) it orders at 0.59 K, against 1.1 K in mean field. In one direction the order has next to no stiffness, so the Monte Carlo's figure depends much on the shape of the sample that was simulated, and isn't given as a value. The Curie–Weiss temperature is +1.1 K for these classical spins.", "Magnons, by UppASD's linear spin-wave theory without anisotropy: their band is 1.2 meV wide, and the stiffness D of ħω = Dq² is 2.1 meV Å², the geometric mean of three principal values that run from 0.16 to 15. That is an exchange stiffness A of 0.00 pJ/m.", "The remaining notes are on the crystal's structure and ground state.", "The crystal's relaxation moved far from the starting structure.", "The crystal's relaxation began in space group R-3m with 18 atoms in the primitive cell, and didn't keep that symmetry.", "The magnetic order is undecided, since the lowest states are too close to rank with confidence. The spins lie 7.5 Å or more apart and hardly couple, so they would be paramagnetic at all but the lowest temperatures."]}, "run_times": {"this_property": ["r²SCAN+U single point, 14 runs (36 atoms, 18 k-points, spin-polarised): 68 s to 2.1 min each on 16 vCPUs (Intel Xeon), summing to 23 min.", "UppASD, classical Heisenberg Monte Carlo temperature scan with the model's ground state and spin waves (1 spin and 6 couplings per cell, supercells of some thousands of spins): 16 s on 16 vCPUs (Intel Xeon).", "Together these used 6.1 vCPU-hours."]}}